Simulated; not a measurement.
{"formula": "CaGe4O9", "space_group": "C2", "property": "point defect", "of": {"defect": "Sb on Ge's site", "site": ["Ge", "2a", 0, 0.6865, 0]}, "method": {"name": "DD-RSH-CAM supercell at one k-point, with the atoms held where r²SCAN left them after a search in PBEsol, and corrected for its size", "program": "VASP 6.6.1, with our DFT code for the band gap and the permittivities, and pydefect 0.10.1 for the correction", "known_error": "Seventeen donors' levels were 0.19 eV from measured ones on average, but the six deeper than 0.1 eV were 0.4 off and the worst 1.7."}, "notes": ["VASP then ran DD-RSH-CAM on four of the defect's structures and on the perfect cell, with the atoms held. Those are the states that were stable in r²SCAN or might become so, and the hybrid hasn't tested any other charge. The valence-band top is the perfect cell's highest level, moved by r²SCAN's step from its k-point to the true top, and the gap of 7.1 eV is DD-RSH-CAM's by our DFT code. DD-RSH-CAM's share of exact exchange falls from 100% at short range to 30% at long range, which is the inverse of the crystal's electronic permittivity, and is half way between at 0.3 Å.", "Only the nearest neighbours are listed, so longer bonds may be left out.", "In our tests on nine oxides of Zn, Cd or main-group metals, DD-RSH-CAM's gap was always wider than the measured one, by 0.7 eV on average. So this gap may be too wide, and levels may lie nearer one edge or both than is given.", "The remaining notes are on the crystal's structure and ground state.", "The gap in r²SCAN is typically 20 to 30% too narrow, by our tests."], "caution": "Some of these results are doubtful; see the notes after them.", "structure": {"cell": {"a": 7.208, "b": 11.119, "c": 4.715, "beta": 116.13}, "sites": [["Ca", "2a", 0, 0, 0], ["Ge", "2a", 0, 0.6865, 0], ["Ge", "2b", 0, 0.5105, 0.5], ["Ge", "4c", 0.2249, 0.286, 0.3173], ["O", "2a", 0, 0.2295, 0], ["O", "4c", 0.1051, 0.8168, 0.8467], ["O", "4c", 0.1441, 0.5718, 0.8755], ["O", "4c", 0.2017, 0.4211, 0.4918], ["O", "4c", 0.2218, 0.6731, 0.4023]], "relaxed_in": "r²SCAN", "starting_structure": "a calculated one from the Open Quantum Materials Database"}, "values": {"host_band_gap_eV": 7.14, "stable_charges": [1, -1], "transition_levels": [{"charges": "+1/-1", "above_valence_band_eV": 6.31, "below_conduction_band_eV": 0.84}]}, "ground_state": {"method": "r²SCAN", "program": "our DFT code", "energy_above_hull_meV_per_atom": 27, "magnetic_order": "none"}, "notes_on_the_results": {"notes": ["Charges from +1 to −1 were calculated, in a supercell of 70 atoms whose images lie 10.1 Å apart. There, at one mean-value k-point, away from Γ, VASP relaxed 14 defect structures with PBEsol, and then, with r²SCAN, the best at each charge that the defect held. A relaxation stops, often at its first step in the second functional, once it is predicted to gain under 4 meV more in the first or 8 meV in the second, and that gain is counted. One that runs out of steps may have up to 50 meV left. The size correction (after Kumagai and Oba) uses a static permittivity of 11.2 to 12.0 by axis. Of three sites it is on the one that is lowest at a charge of +1, by 0.25 and 0.75 eV in PBEsol. Its other charges were started only there, and on another site its levels may differ.", "As the Fermi level rises through the gap, the defect's charge goes from +1 to −1. (+1/−1) lies 6.31 eV above the valence-band top and 0.84 eV below the conduction-band bottom. It takes more than one electron at once (negative U), and there the charge 0 lies 0.57 eV higher.", "Counting from the valence-band top, the study from r²SCAN's energies, in HSE06's gap of 5.2 eV, has (+1/−1) at 4.46 eV. That puts (+1/−1) 0.70 eV below HSE06's conduction-band bottom.", "At a charge of +1, it has 6 O at 1.96 to 1.99 Å, where Ge had 6 O at 1.87 to 1.92 Å. At a charge of −1, it has 5 O at 2.05 to 2.15 Å, where Ge had 6 O at 1.87 to 1.92 Å (of which 1 O is now 2.81 Å away), and lies 0.3 Å off the site, and one O atom has moved 1.1 Å away from the defect's site.", "At a charge of −1, DD-RSH-CAM leaves a force of 1.2 eV/Å, net of any in the perfect cell, on an atom, so that state might gain up to some tenths of an eV by relaxing."]}, "run_times": {"this_property": ["Our DFT code, r²SCAN DFPT permittivity and Born charges with their ground state (14 atoms, 60 k-points, further k-points of its own for the field's response): 13 s on 16 vCPUs (AMD EPYC).", "Our DFT code, RPA@r²SCAN dielectric matrix at one q-point with its ground state (14 atoms, 4 k-points, 708 empty bands, 150 eV screening cutoff): 21 s on 16 vCPUs (AMD EPYC).", "Our DFT code, DD-RSH-CAM single point (14 atoms, 36 k-points): 42 s on 16 vCPUs (AMD EPYC).", "Our DFT code, DD-RSH-CAM's screened stand-in single point with band energies (14 atoms, 36 k-points, bands at 3 k-points): 53 s on 16 vCPUs (AMD EPYC).", "Our DFT code, r²SCAN single point (14 atoms, 60 k-points): 13 s on 4 vCPUs (AMD EPYC).", "Our DFT code, HSE06 single point with band energies (14 atoms, 36 k-points, bands at 3 k-points): 48 s on 16 vCPUs (AMD EPYC).", "Our DFT code, r²SCAN single point with band energies (14 atoms, 105 k-points, bands at 4 k-points): 20 s on 4 vCPUs (AMD EPYC).", "Our DFT code, r²SCAN DFPT Γ-point phonons, permittivity and Born charges with their ground state (14 atoms, 60 k-points, further k-points of its own for the field's response): 36 s on 16 vCPUs (AMD EPYC).", "pydefect, finite-size charge corrections, 22 runs: 2 to 3 s each on 4 vCPUs (AMD EPYC), summing to 47 s.", "Its runs, timed or not, include those on the perfect crystal, and the semilocal search for the defect's structures."]}}